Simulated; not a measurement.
{"formula": "RbGdTe4", "space_group": "P4/nbm", "property": "relaxed structure and formation energy", "method": {"name": "r²SCAN+rVV10", "program": "dft", "known_error": "On compounds with a large volume per atom in our tests, it missed measured formation enthalpies by 0.06 eV per atom and volumes by 1.7% on average. Its competing phases and elements may have used any of our builds. Put on one zero, their energies agreed within 0.13 meV per atom in nine of ten, but about one magnetic run in fifty ended in another state."}, "notes": ["A learned potential took the relaxation's first steps, and DFT finished it. No distortion of lower symmetry was looked for, except any that an order of spins or orbitals brings, so the crystal may be unstable against one.", "The values with spin–orbit coupling rest on a further run, with no atom moved and the spins started along c. All the others leave it out.", "The hull is built from a list of measured and predicted phases of these elements, in the same method. Most of those were relaxed by a learned potential and then loosely by DFT, which in a few left the potential's cell as it was.", "The formation energy is relative to bcc Rb, ferromagnetic hcp Gd and trigonal Te.", "Our list of phases has no other structure of this formula, so none was compared.", "Its gap is called direct or indirect in the zone of the magnetic cell, which is twice as large as the crystal's primitive cell and folds its bands.", "r²SCAN+rVV10 can choose the wrong magnetic order, or give one to a crystal that really has none."], "caution": "Some of these results are doubtful; see the notes after them.", "structure": {"origin_choice": 2, "cell": {"a": 6.871, "c": 8.988}, "sites": [["Rb", "2a", 0.25, 0.25, 0], ["Gd", "2b", 0.25, 0.25, 0.5], ["Te", "8m", 0.1061, 0.8939, 0.2949]], "relaxed_in": "r²SCAN+rVV10", "before_relaxation": {"source": "a measured one from the Crystallography Open Database", "space_group": "P4/nbm", "origin_choice": 2, "cell": {"a": 6.859, "c": 9.001}, "sites": [["Rb", "2a", 0.25, 0.25, 0], ["Gd", "2b", 0.25, 0.25, 0.5], ["Te", "8m", 0.1067, 0.8933, 0.297]]}}, "values": {"formation_energy_eV_per_atom": -1.107, "energy_above_hull_meV_per_atom": 0, "cohesive_energy_eV_per_atom": 3.63, "band_gap_eV": 0.48, "gap_is_direct": false, "least_direct_gap_eV": 0.64, "density_g_per_cm3": 5.9, "volume_Å3_per_atom": 35.36, "magnetic_order": "antiferromagnetic", "kind_of_order_is_decided_in_this_method": true, "net_moment_μB_per_formula_unit": 0.0, "formation_energy_with_spin_orbit_eV_per_atom": -1.1, "band_gap_with_spin_orbit_eV": 0.43, "dimensions_of_bonding": 3, "is_polar": false, "nearest_neighbours_Å": {"Te–Te": 2.8, "Gd–Te": 3.22, "Rb–Te": 3.74}, "neighbours": {"Rb": "8 Te at 3.74 Å", "Gd": "8 Te at 3.22 Å [GdTe₈ square antiprism]", "Te": "1 Te at 2.80 Å, 2 Gd at 3.22 Å and 2 Rb at 3.74 Å"}, "lowest_mixture_of_other_formulas": [{"formula": "GdTe3", "space_group": "Cmcm", "share_of_atoms": 0.381, "formation_energy_eV_per_atom": -1.089, "structure_is_by_analogy": true}, {"formula": "Rb2Te5", "space_group": "C2/m", "share_of_atoms": 0.333, "formation_energy_eV_per_atom": -0.642, "structure_is_from": "the Materials Project"}, {"formula": "RbGdTe2", "space_group": "R-3m", "share_of_atoms": 0.286, "formation_energy_eV_per_atom": -1.633, "structure_is_by_analogy": true}], "energy_above_that_mixture_meV_per_atom": -11}, "measured": ["Measured at an unlisted temperature: a = 6.859 Å and c = 9.001 Å (Stöwe, Solid State Sciences 5, 765, 2003; COD 1535173). The relaxed volume is 0.2% larger. In the measured cell, the relaxed fractional coordinates put every atom within 0.02 Å of its measured place.", "Measured: volume 35.29 Å³/atom (diffraction)."], "notes_on_the_results": {"notes": ["Through its 8 Te, Gd shares edges with 4 Gd. That count leaves out Rb.", "The relaxed crystal is itself among the listed phases, one from the Materials Project, and the Materials Project or the COD lists a sample in its space group.", "In r²SCAN+rVV10, a gap as narrow as this crystal's is often half the real one, or less."]}, "run_times": {"relaxation_and_ground_state": ["r²SCAN+rVV10 single point, 4 runs (12 atoms, spin-polarised): from 18 s to 28 s (both of those: 54 k-points, light settings) on 4 vCPUs (AMD EPYC), summing to 93 s.", "r²SCAN+rVV10 single point, 7 runs (spin-polarised): from 12 s (24 atoms, 3×3×3 k-mesh, light settings) to 16 s (24 atoms, 32 k-points, light settings) on 16 vCPUs (AMD EPYC), summing to 99 s.", "r²SCAN+rVV10 relaxation, 4 runs (spin-polarised): from 16 s (12 atoms, 54 k-points, 8 steps) to 42 s (24 atoms, 4×4×4 k-mesh, 4 steps) on 16 vCPUs (AMD EPYC), summing to 1.7 min.", "r²SCAN+rVV10 single point with band energies, 4 runs (24 atoms, spin-polarised): from 25 s (16 k-points, bands at 12 k-points) to 50 s (4×4×4 k-mesh, bands at 30 k-points) on 16 vCPUs (AMD EPYC), summing to 2.7 min.", "r²SCAN+rVV10+SOC single point with band energies (24 atoms, 16 k-points, bands at 12 k-points): 16 min on 16 vCPUs (AMD EPYC).", "Together these used 5.9 vCPU-hours."]}}